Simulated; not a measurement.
{"formula": "LiTlSiF6", "space_group": "P312", "property": "Bader charges", "method": {"name": "r²SCAN, with Bader's analysis of the density", "program": "our DFT code", "known_error": "In our tests on over 100 crystals, our DFT code's and VASP's mean charges of an element differed by 0.01 e in the median, and by about 0.3 e at most, in perchlorates, where our DFT code's match a calculation with all the electrons."}, "notes": ["A Bader charge is not an oxidation state: in a salt it's usually smaller, and in an alloy it also counts how the atoms share the space.", "Our own script averages the atoms' charges, and gives any maximum of the density on a bond between two like atoms of a non-metal or metalloid to those atoms.", "The values leave out spin–orbit coupling.", "The remaining notes are on the crystal's structure and ground state.", "Without spin–orbit coupling, the gap in r²SCAN of a halide of Tl or Pb is typically about 10% too narrow.", "With spin–orbit coupling a gap in r²SCAN is usually too narrow, so it needn't be nearer the real one than the gap without."], "structure": {"cell": {"a": 5.007, "c": 6.041}, "sites": [["Li", "1a", 0, 0, 0], ["Tl", "1d", "1/3", "2/3", 0.5], ["Si", "1e", "2/3", "1/3", 0], ["F", "6l", 0.3805, 0.0649, 0.8387]], "relaxed_in": "r²SCAN", "starting_structure": "a calculated one from the Alexandria database"}, "values": {"mean_charges_e": {"Li": 0.92, "Tl": 0.94, "Si": 3.41, "F": -0.88}, "mean_basin_volumes_Å3": {"Li": 3.0, "Tl": 32.1, "Si": 2.3, "F": 14.8}}, "ground_state": {"method": "r²SCAN", "program": "our DFT code", "energy_above_hull_meV_per_atom": 19, "magnetic_order": "none"}, "notes_on_the_results": {"notes": ["The basins leave out 4% of the cell, where the density is under 0.001 electrons per bohr³."]}, "run_times": {"this_property": ["Our DFT code, r²SCAN single point with Bader charges (9 atoms, 294 k-points): 18 s on 4 vCPUs (Intel Xeon)."]}}